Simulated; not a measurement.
{"material": "amorphous Zn₄₇Sn₃₇W₁₆ oxide", "family": "amorphous oxide semiconductors", "design": {"base": "Zn", "second": "Sn", "second_percent": 37, "third": "W", "third_percent": 16, "fourth": null, "fourth_percent": 0}, "nominal_atomic_percent": {"O": 62.83, "Sn": 13.75, "W": 5.95, "Zn": 17.47}, "method": "The learned potential PET-MAD-S 1.6 cooled 6 melts of about 101 atoms (starting temperature 3100 to 3600 K) at 68 to 79 K/ps, with its pressure corrected to DFT's, to 45% of their starting temperature, and then to 300 K in a few ps. r²SCAN+rVV10 then relaxed each glass's atoms and volume at 0 K. Springs kept the hot anions from pairing. So fast a quench leaves more disorder than a real glass has, and the composition may really crystallise or unmix. VASP then calculated the cells in r²SCAN+rVV10 at one k-point, without spin. A cell counts as relaxed if no force is over 0.15 eV/Å. A learned potential proposes how the ions follow a strain or a field, and directions in which it slides are pinned. That can leave one cell's modulus a fifth too high. The moduli are Voigt's averages, an upper bound. Neighbours are counted within 1.32 times the cation's usual distance to its three nearest anions, and their means are over the cations. The mean bond length averages each kind of bond's median. The formation energy is from the elements' crystals and molecules, whose runs had their own cutoff and k-meshes, with no correction. The electrons' responses are plain r²SCAN's. ε∞ is from our DFT code, by perturbation theory on a 3×3×3 mesh, with the cells as VASP had relaxed them. The ions' part of κ is VASP's, with Born charges from a finite field at one k-point. The spectrum is VASP's, of independent electrons on a 3×3×3 mesh, with the empty bands raised by HSE06's shift. Tauc's line is fitted where α is 30,000 to 200,000 per cm, and no gap is given where it ends well below the cells' lowest transitions. The index is at 633 nm, from our DFT code's ε∞, with that spectrum's dispersion.", "check_against_measurements": {"summary": "Against measurements on dense films and bulk glasses of oxides and oxynitrides, this method's mean error, and its root-mean-square error in a change, were: density 1% low and 5% (45 cases); Young's modulus 18% low and 21% (29 cases); index 1% high and 3% (34 cases); dielectric constant κ 3% low and 37% (76 cases); Tauc gap 13% low and 23% (31 cases, and 1 with no value). Over amorphous materials of all sorts, they were 1% high and 2% for 50 bond lengths, and 1% high and 13% for 53 coordination numbers. No formation energy or thermal conductivity was compared. Those cases had ε∞ from VASP's finite field at one k-point, so the index and κ with our DFT code's ε∞ haven't been compared with measurements.", "properties": {"density": {"bar": "met", "least_change_taken_as_resolved": "12%"}, "Young's modulus": {"bar": "missed, with an error in a change of 21% (23% among films), against a bar of 11% and 64% for predicting no change", "least_change_taken_as_resolved": "26%"}, "refractive index": {"bar": "missed, with an error in a change of 4.1% among films, against a bar of 3.5% and 19% for predicting no change", "least_change_taken_as_resolved": "7%"}, "dielectric constant κ": {"bar": "missed, with an error in a change of 37% (45% among films), against a bar of 15% and 90% for predicting no change", "least_change_taken_as_resolved": "57%"}, "mean bond length": {"bar": "missed, with an error in a change of 2.7% among films, against a bar of 2% and 22% for predicting no change", "least_change_taken_as_resolved": "4%"}, "mean coordination number": {"bar": "missed, with an error in a change of 13% (15% among films), against a bar of 10% and 69% for predicting no change", "least_change_taken_as_resolved": "17%"}}}, "density_g_per_cm3": {"mean": 6.381, "standard_error": 0.082, "cells": 6}, "youngs_modulus_gpa": {"mean": 98.95, "standard_error": 3.625, "cells": 6}, "refractive_index": {"mean": 2.088, "standard_error": 0.017, "cells": 4}, "static_dielectric_constant": {"mean": 15.529, "standard_error": 1.083, "cells": 4}, "tauc_gap_ev": {"mean": 3.316, "standard_error": 0.1, "cells": 4}, "mean_coordination": {"mean": 5.066, "standard_error": 0.038, "cells": 6}, "mean_bond_length_angstrom": {"mean": 2.0, "standard_error": 0.004, "cells": 6}, "formation_energy_ev_per_atom": {"mean": -1.81, "standard_error": 0.003, "cells": 6}, "reuss_lower_bound_on_youngs_modulus_gpa": 92.689, "neighbours": {"O": {"Sn": {"number": 1.27, "median_distance_angstrom": 2.062}, "W": {"number": 0.479, "median_distance_angstrom": 1.838}, "Zn": {"number": 1.249, "median_distance_angstrom": 1.998}}, "Sn": {"O": {"number": 5.774, "median_distance_angstrom": 2.062}}, "W": {"O": {"number": 5.083, "median_distance_angstrom": 1.838}}, "Zn": {"O": {"number": 4.5, "median_distance_angstrom": 1.998}}}, "spectrum": {"note": "Near and below the gap it includes the defect states that so fast a quench leaves.", "photon_energy_ev": [2.3, 2.8, 3.3, 3.8, 4.3, 4.8, 5.3, 5.8, 6.3], "epsilon_2": [0.0, 0.001, 0.085, 0.321, 0.761, 1.489, 2.355, 2.923, 3.106]}, "notes_on_the_results": {"remarks": ["HSE06's highest filled and lowest empty levels at Γ, which may be a defect's, lie 2.85, 3.03, 2.99, 3.13 eV apart in the cells. It puts the six levels on each side of the gap 1.17 eV further apart, on average, than r²SCAN does.", "Tauc's line is fitted to the cells' mean r²SCAN spectrum of independent electrons, raised by that much, where α is 30,000 to 200,000 cm⁻¹. α first reaches 10,000 cm⁻¹ at 3.45 eV and 100,000 cm⁻¹ at 4.55 eV.", "The cells' own indices are 2.075, 2.111, 2.120, 2.047, and those cells' mean density is 6.387 g/cm³."]}, "run_times": ["r²SCAN response to a field in our DFT code, 4 runs (100 to 102 atoms): 29 to 33 s each on one H100."]}